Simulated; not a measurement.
{"series": "AlN with n Zn on cation sites and n Zr on cation sites, in a cell of 48 formula units, as a film at +2% strain", "what_changes": "the number n", "about": "These values are gathered from the members' own records, and the series may have further members that aren't given here. A pair of members is compared in the methods that have both. The methods disagree on it if two put it in opposite orders, each by more than any stated margin, and it's otherwise too close to tell if one is within that margin. Signs are counted likewise. A percentage is null where the mean size is within the margin. Agreement between methods doesn't show that they're right.", "quantities": [{"quantity": "the wurtzite phase's gap, in eV", "methods_and_checks": ["DFT, from structures that the learned potential PET-MAD proposed. Each semilocal functional has its own relaxations, and any other method is a single point on those of r²SCAN+rVV10. A film is a bulk cell, strained from its own composition's stress-free wurtzite phase. The gap counts a defect's level. The nearest checks against measurements follow. The HSE06 gap, against AlScN, AlBN, AlYN and ZnMgO films: 12% off on 13 values (mark 10%); the changes are 39% off; 7 of 8 go the right way. This missed our marks."], "members": [{"member": "n = 0 (Al48N48)", "r²SCAN+rVV10": 4.47, "r²SCAN": 4.48, "PBEsol": 3.7, "LDA": 4.0, "HSE06": 5.2, "G₀W₀@r²SCAN": 5.96}, {"member": "n = 4 (Al40Zn4Zr4N48)", "r²SCAN+rVV10": 2.64, "r²SCAN": 2.66, "PBEsol": 2.27, "LDA": 2.25, "HSE06": 3.47}, {"member": "n = 8 (Al32Zn8Zr8N48)", "r²SCAN+rVV10": 2.11, "r²SCAN": 2.14, "PBEsol": 1.77, "LDA": 1.7, "HSE06": 2.93}], "agreement": {"margin": 0.03, "all methods": {"on_each_member's_sign": {"agree": 3, "disagree": 0}, "on_each_pair's_order": {"agree": 3, "disagree": 0}}, "r²SCAN against r²SCAN+rVV10": {"on_each_member's_sign": {"agree": 3, "disagree": 0}, "on_each_pair's_order": {"agree": 3, "disagree": 0}, "mean_difference": 0.02, "mean_absolute_difference_as_percent_of_the_mean_size": 0.7, "mean_absolute_difference_in_changes_between_members_as_percent_of_their_mean_size": 0.8}, "PBEsol against r²SCAN+rVV10": {"on_each_member's_sign": {"agree": 3, "disagree": 0}, "on_each_pair's_order": {"agree": 3, "disagree": 0}, "mean_difference": -0.493, "mean_absolute_difference_as_percent_of_the_mean_size": 16.1, "mean_absolute_difference_in_changes_between_members_as_percent_of_their_mean_size": 18.2}, "LDA against r²SCAN+rVV10": {"on_each_member's_sign": {"agree": 3, "disagree": 0}, "on_each_pair's_order": {"agree": 3, "disagree": 0}, "mean_difference": -0.423, "mean_absolute_difference_as_percent_of_the_mean_size": 13.8, "mean_absolute_difference_in_changes_between_members_as_percent_of_their_mean_size": 3.4}, "HSE06 against r²SCAN+rVV10": {"on_each_member's_sign": {"agree": 3, "disagree": 0}, "on_each_pair's_order": {"agree": 3, "disagree": 0}, "mean_difference": 0.793, "mean_absolute_difference_as_percent_of_the_mean_size": 25.8, "mean_absolute_difference_in_changes_between_members_as_percent_of_their_mean_size": 4.2}}}, {"quantity": "the barrier to uniform reversal by the layered hexagonal structure, in meV per formula unit", "methods_and_checks": ["DFT, from structures that the learned potential PET-MAD proposed. Each semilocal functional has its own relaxations, and any other method is a single point on those of r²SCAN+rVV10. A film is a bulk cell, strained from its own composition's stress-free wurtzite phase. A barrier is its top over the starting state, so it leaves out the larger climb from any lower structure on the way. Barriers have no measured values. The nearest checks against measurements follow, for r²SCAN+rVV10. The steepest slope of a uniform reversal's energy against its polarisation, in stress-free cells, against alloy films' coercive fields: 4.0 times as large on 9 values (mark 50%). This missed our marks. In clamped AlScN it's 6 times. Films switch by nuclei and moving walls. That slope's relative changes, against those of coercive fields: the changes are 39% off; 12 of 14 go the right way. This met our marks."], "members": [{"member": "n = 0 (Al48N48)", "r²SCAN+rVV10": 282.4, "r²SCAN": 290.3, "PBEsol": 250.1, "LDA": 252.0, "HSE06": 280.7, "RPA@r²SCAN": 287.3}, {"member": "n = 4 (Al40Zn4Zr4N48)", "r²SCAN+rVV10": 230.4, "r²SCAN": 237.4, "PBEsol": 197.8, "LDA": 199.7, "HSE06": 228.3}, {"member": "n = 8 (Al32Zn8Zr8N48)", "r²SCAN+rVV10": 200.6, "r²SCAN": 207.7, "PBEsol": 168.1, "LDA": 170.0, "HSE06": 200.2}], "agreement": {"margin": 2.0, "all methods": {"on_each_member's_sign": {"agree": 3, "disagree": 0}, "on_each_pair's_order": {"agree": 3, "disagree": 0}}, "r²SCAN against r²SCAN+rVV10": {"on_each_member's_sign": {"agree": 3, "disagree": 0}, "on_each_pair's_order": {"agree": 3, "disagree": 0}, "mean_difference": 7.33, "mean_absolute_difference_as_percent_of_the_mean_size": 3.1, "mean_absolute_difference_in_changes_between_members_as_percent_of_their_mean_size": 1.1}, "PBEsol against r²SCAN+rVV10": {"on_each_member's_sign": {"agree": 3, "disagree": 0}, "on_each_pair's_order": {"agree": 3, "disagree": 0}, "mean_difference": -32.5, "mean_absolute_difference_as_percent_of_the_mean_size": 13.7, "mean_absolute_difference_in_changes_between_members_as_percent_of_their_mean_size": 0.4}, "LDA against r²SCAN+rVV10": {"on_each_member's_sign": {"agree": 3, "disagree": 0}, "on_each_pair's_order": {"agree": 3, "disagree": 0}, "mean_difference": -30.6, "mean_absolute_difference_as_percent_of_the_mean_size": 12.9, "mean_absolute_difference_in_changes_between_members_as_percent_of_their_mean_size": 0.4}, "HSE06 against r²SCAN+rVV10": {"on_each_member's_sign": {"agree": 3, "disagree": 0}, "on_each_pair's_order": {"agree": 3, "disagree": 0}, "mean_difference": -1.4, "mean_absolute_difference_as_percent_of_the_mean_size": 0.6, "mean_absolute_difference_in_changes_between_members_as_percent_of_their_mean_size": 2.1}}}, {"quantity": "the barrier on the lowest free path found, in meV per formula unit", "methods_and_checks": ["DFT, from structures that the learned potential PET-MAD proposed. Each semilocal functional has its own relaxations, and any other method is a single point on those of r²SCAN+rVV10. A film is a bulk cell, strained from its own composition's stress-free wurtzite phase. A barrier is its top over the starting state, so it leaves out the larger climb from any lower structure on the way. On a free path the rows of atoms needn't reverse in step, so its barrier depends on the cell's size. The main method is r²SCAN+rVV10. The other methods have only the saddle that is highest in the main one. Barriers have no measured values. The nearest checks against measurements follow, for r²SCAN+rVV10. The steepest slope of a uniform reversal's energy against its polarisation, in stress-free cells, against alloy films' coercive fields: 4.0 times as large on 9 values (mark 50%). This missed our marks. In clamped AlScN it's 6 times. Films switch by nuclei and moving walls. That slope's relative changes, against those of coercive fields: the changes are 39% off; 12 of 14 go the right way. This met our marks."], "members": [{"member": "n = 0 (Al48N48)", "r²SCAN+rVV10": 86.8, "r²SCAN": 83.9, "PBEsol": 84.0, "LDA": 87.0, "HSE06": 84.4}, {"member": "n = 4 (Al40Zn4Zr4N48)", "r²SCAN+rVV10": 74.4, "r²SCAN": 72.5, "PBEsol": 70.5, "LDA": 72.5, "HSE06": 72.5}, {"member": "n = 8 (Al32Zn8Zr8N48)", "r²SCAN+rVV10": 62.3, "r²SCAN": 60.2, "PBEsol": 59.7, "LDA": 61.5, "HSE06": 60.0}], "agreement": {"margin": 2.0, "all methods": {"on_each_member's_sign": {"agree": 3, "disagree": 0}, "on_each_pair's_order": {"agree": 3, "disagree": 0}}, "r²SCAN against r²SCAN+rVV10": {"on_each_member's_sign": {"agree": 3, "disagree": 0}, "on_each_pair's_order": {"agree": 3, "disagree": 0}, "mean_difference": -2.3, "mean_absolute_difference_as_percent_of_the_mean_size": 3.1, "mean_absolute_difference_in_changes_between_members_as_percent_of_their_mean_size": 4.1}, "PBEsol against r²SCAN+rVV10": {"on_each_member's_sign": {"agree": 3, "disagree": 0}, "on_each_pair's_order": {"agree": 3, "disagree": 0}, "mean_difference": -3.1, "mean_absolute_difference_as_percent_of_the_mean_size": 4.2, "mean_absolute_difference_in_changes_between_members_as_percent_of_their_mean_size": 5.3}, "LDA against r²SCAN+rVV10": {"on_each_member's_sign": {"agree": 3, "disagree": 0}, "on_each_pair's_order": {"agree": 3, "disagree": 0}, "mean_difference": -0.833, "mean_absolute_difference_as_percent_of_the_mean_size": 1.3, "mean_absolute_difference_in_changes_between_members_as_percent_of_their_mean_size": 8.6}, "HSE06 against r²SCAN+rVV10": {"on_each_member's_sign": {"agree": 3, "disagree": 0}, "on_each_pair's_order": {"agree": 3, "disagree": 0}, "mean_difference": -2.2, "mean_absolute_difference_as_percent_of_the_mean_size": 3.0, "mean_absolute_difference_in_changes_between_members_as_percent_of_their_mean_size": 2.0}}}, {"quantity": "the polarisation that reverses by the layered hexagonal structure, in μC/cm²", "methods_and_checks": ["DFT, from structures that the learned potential PET-MAD proposed. Each semilocal functional has its own relaxations, and any other method is a single point on those of r²SCAN+rVV10. A film is a bulk cell, strained from its own composition's stress-free wurtzite phase. The nearest checks against measurements follow, for r²SCAN+rVV10. The polarisation, against the remanent one of AlScN, AlBN, AlYN, AlGdN, GaScN and ZnMgO films: 7% off on 15 values (mark 10%); the changes are 37% off; 6 of 6 go the right way. This met our marks."], "members": [{"member": "n = 0 (Al48N48)", "r²SCAN+rVV10": 125.6, "r²SCAN": 125.4, "PBEsol": 124.0, "LDA": 126.0}, {"member": "n = 4 (Al40Zn4Zr4N48)", "r²SCAN+rVV10": 114.9, "r²SCAN": 115.1, "PBEsol": 113.2, "LDA": 114.7}, {"member": "n = 8 (Al32Zn8Zr8N48)", "r²SCAN+rVV10": 107.5, "r²SCAN": 107.9, "PBEsol": 105.6, "LDA": 106.5}], "agreement": {"margin": 0.3, "all methods": {"on_each_member's_sign": {"agree": 3, "disagree": 0}, "on_each_pair's_order": {"agree": 3, "disagree": 0}}, "r²SCAN against r²SCAN+rVV10": {"on_each_member's_sign": {"agree": 3, "disagree": 0}, "on_each_pair's_order": {"agree": 3, "disagree": 0}, "mean_difference": 0.133, "mean_absolute_difference_as_percent_of_the_mean_size": 0.2, "mean_absolute_difference_in_changes_between_members_as_percent_of_their_mean_size": 3.3}, "PBEsol against r²SCAN+rVV10": {"on_each_member's_sign": {"agree": 3, "disagree": 0}, "on_each_pair's_order": {"agree": 3, "disagree": 0}, "mean_difference": -1.73, "mean_absolute_difference_as_percent_of_the_mean_size": 1.5, "mean_absolute_difference_in_changes_between_members_as_percent_of_their_mean_size": 1.7}, "LDA against r²SCAN+rVV10": {"on_each_member's_sign": {"agree": 3, "disagree": 0}, "on_each_pair's_order": {"agree": 3, "disagree": 0}, "mean_difference": -0.267, "mean_absolute_difference_as_percent_of_the_mean_size": 0.5, "mean_absolute_difference_in_changes_between_members_as_percent_of_their_mean_size": 7.7}}}]}